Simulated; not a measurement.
{"formula": "Sr2AlVO5", "space_group": "Ima2", "property": "dielectric response", "method": {"name": "r²SCAN+U (U = 1 eV on V) finite displacements for the vibrations and the Born charges, by forces and Berry phases, and HSE06 perturbation theory for the electronic permittivity, at 0 K, in its magnetic order", "program": "dft", "known_error": "In our tests of this method on magnetic insulators in which HSE06 gave a value, most of them with a U, the electronic permittivity was typically 5% from the measured one (12 crystals, whose mean errors reached 10%), and the static one typically 7% (15, many measured at room temperature, whose mean errors reached 21%)."}, "notes": ["Perturbation theory here doesn't take r²SCAN with spin, so the electronic permittivity is HSE06's, on the same structure.", "The indices and the reflectance, at normal incidence, hold well below the gap and above the vibrations, and the polarisability is by Clausius and Mossotti's relation. A single permittivity is a mean over directions, and the single index and the reflectance follow from the mean electronic permittivity. The principal indices are listed lowest first, and the birefringence is their spread.", "Tensors have x along a and y in the plane of a and b, and a Born tensor is that of the atom at its site's listed position, with a row for each direction of the field. An element's sites are numbered in the structure's order.", "The listed frequencies are harmonic, at Γ and transverse, with each degenerate set given once. Stability away from Γ wasn't calculated.", "The static permittivity is for a cell that keeps its shape, so it leaves out any part from a piezoelectric strain.", "The remaining notes are on the crystal's structure and ground state.", "In our tests on oxides, the gap in r²SCAN with a U missed measured ones by 0.5 eV on average, and was about as often too wide as too narrow.", "r²SCAN+U can choose the wrong magnetic order, or give one to a crystal that really has none."], "caution": "Some of these results are doubtful; see the notes after them.", "values": {"static_permittivity": 13.4, "electronic_permittivity": 3.63, "ionic_permittivity": 9.78, "refractive_index": 1.91, "principal_refractive_indices": [1.827, 1.935, 1.954], "birefringence": 0.127, "reflectance_below_the_gap": 0.097, "electronic_polarisability_Å3_per_formula_unit": 13.1, "static_permittivity_tensor": [[9.45, 0, 0], [0, 14.2, 0], [0, 0, 16.6]], "electronic_permittivity_tensor": [[3.34, 0, 0], [0, 3.82, 0], [0, 0, 3.74]], "born_charges_e": [{"site": "Sr", "mean": 2.45, "tensor": [[2.28, -0.06, -0.07], [-0.09, 2.59, 0.03], [-0.05, 0.03, 2.48]]}, {"site": "Al", "mean": 2.59, "tensor": [[3.09, 0, 0], [0, 2.24, -0.04], [0, -0.06, 2.43]]}, {"site": "V", "mean": 3.92, "tensor": [[2.49, 0, 0], [-0.24, 4.78, 0], [0, 0, 4.48]]}, {"site": "O1", "mean": -2.05, "tensor": [[-2.04, 0, 0], [0, -1.88, -0.38], [0, -0.41, -2.23]]}, {"site": "O2", "mean": -2.61, "tensor": [[-1.41, 0, -0.01], [0, -3.3, -0.98], [0, -1.08, -3.11]]}, {"site": "O3", "mean": -2.07, "tensor": [[-2.64, 0.29, -0.06], [0.23, -1.87, 0.01], [-0.08, 0.02, -1.71]]}], "infrared_active_frequencies_cm-1": [102, 106, 123, 146, 151, 152, 186, 194, 205, 215, 217, 221, 226, 227, 244, 244, 260, 281, 296, 316, 317, 322, 346, 356, 389, 403, 414, 442, 482, 489, 492, 502, 538, 579, 690, 755, 793, 799, 840], "permittivity_that_each_adds": [0.04, 0.29, 0.03, 0.01, 1.47, 0.0, 0.13, 0.24, 0.5, 0.07, 0.05, 0.13, 0.34, 0.02, 0.1, 0.64, 0.29, 0.0, 0.0, 1.79, 1.44, 0.0, 0.16, 0.22, 0.02, 0.48, 0.24, 0.05, 0.0, 0.01, 0.32, 0.0, 0.27, 0.03, 0.08, 0.0, 0.2, 0.08, 0.03], "other_optical_frequencies_cm-1": [120, 127, 155, 217, 246, 331, 370, 384, 410, 493, 705, 799], "highest_polar_longitudinal_frequency_cm-1": 878}, "structure": {"cell": {"a": 14.97, "b": 5.721, "c": 5.501}, "sites": [["Sr", "8c", 0.1136, 0.0183, 0], ["Al", "4b", 0.25, 0.5737, 0.023], ["V", "4a", 0, 0, 0.4948], ["O", "4b", 0.25, 0.6802, 0.3263], ["O", "8c", 0.0098, 0.7481, 0.2478], ["O", "8c", 0.1461, 0.0606, 0.4833]], "relaxed_in": "r²SCAN+U (U = 1 eV on V)", "starting_structure": "a guess, made by putting other elements into another crystal's structure, and relaxing or resizing it with learned potentials"}, "ground_state": {"method": "r²SCAN+U", "program": "dft", "energy_above_hull_meV_per_atom": 0, "magnetic_order": "antiferromagnetic"}, "notes_on_the_results": {"notes": ["Of the 9.78 that the ions add to the mean permittivity, 1.79 comes from the vibration at 316 cm⁻¹ (kinetic energy 65% O and 34% V), 1.47 from that at 151 cm⁻¹ (43% Sr, 43% O and 11% Al) and 1.44 from that at 317 cm⁻¹ (60% O and 39% V). The lowest vibration that adds 0.1 or more is at 106 cm⁻¹ (50% Sr, 39% O and 11% Al), and adds 0.29. The polar vibrations' mean frequency, weighted by what each adds and taken over inverse squares, is 228 cm⁻¹.", "The lowest optical vibration's kinetic energy is 96% Sr, and the highest one's 89% O and 11% Al.", "Where the gap without exact exchange is narrow or closed, as it is here, HSE06's electronic permittivity can be far off.", "For comparison, the crystal was relaxed again and calculated wholly in PBEsol, with a U of 2.4 eV on V. Its volume there is 1.2% smaller. Its gap on the k-mesh is then 1.09 eV. That gives a mean electronic permittivity of 4.31 and a static one of 13.9, with the lowest vibration at 99 cm⁻¹. That relaxation, and any run in PBEsol with phonons or Berry phases, count in this record's times, but not in its values."]}, "run_times": {"this_property": ["r²SCAN+U finite-difference Γ-point phonons with their ground state (18 atoms, 120 k-points, spin-polarised): 14 min on 16 vCPUs (AMD EPYC).", "r²SCAN+U single point with Berry-phase polarisation, 30 runs (18 atoms, 7×7×7 k-mesh, spin-polarised): 27 s to 2.4 min each on 16 vCPUs, summing to 37 min.", "HSE06 single point (18 atoms, 32 k-points, spin-polarised): 2.9 min on 16 vCPUs (AMD EPYC).", "HSE06 DFPT permittivity and Born charges with their ground state (18 atoms, 32 k-points, further k-points of its own for the field's response, spin-polarised): 10 min on 32 vCPUs (Intel Xeon).", "PBEsol+U single point, 4 runs (18 atoms, spin-polarised): from 12 s (24 k-points, light settings) to 21 s (36 k-points) on 4 vCPUs (AMD EPYC), summing to 67 s.", "PBEsol+U single point (18 atoms, 200 k-points, spin-polarised): 29 s on 16 vCPUs (AMD EPYC).", "PBEsol+U search for the lowest filling of the orbitals, 2 runs (18 atoms, 9 k-points, spin-polarised, light settings): 9 to 32 s each on 4 vCPUs (AMD EPYC).", "PBEsol+U relaxation (18 atoms, 36 k-points, spin-polarised, 6 steps): 21 s on 16 vCPUs (AMD EPYC).", "PBEsol+U single point with band energies, 2 runs (18 atoms, 200 k-points, spin-polarised): 19 s (bands at 20 k-points) and 69 s (bands at 90 k-points) on 16 vCPUs (AMD EPYC).", "PBEsol+U DFPT Γ-point phonons, permittivity and Born charges with their ground state (18 atoms, 120 k-points, further k-points of its own for the field's response, spin-polarised): 2.1 min on 16 vCPUs (AMD EPYC).", "Together these used 21 vCPU-hours."]}}